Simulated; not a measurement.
{"formula": "NiSe2", "space_group": "Pa-3", "property": "Raman spectrum", "method": {"name": "harmonic modes at Γ, from force constants by displacements in r²SCAN", "program": "The DFT code, with our own scripts for the modes and their symmetries", "known_error": "In our tests on 11 magnets with a gap, ten of them with a U, half of 62 measured Raman lines were met within 1.2%, and nine in ten within 3.8%."}, "notes": ["Only a few kinds of bond are examined in naming a mode's motion, so it may also stretch others.", "The magnetic order has less symmetry than the atoms, and the modes are averaged over its domains, so any splitting that it causes is left out.", "Scattering by magnons is left out.", "The remaining notes are on the crystal's structure and ground state.", "r²SCAN's large moments can open a gap in a chalcogenide or pnictide of Fe, Co or Ni that is really a metal, as FeSe is, though a real gap may also be over twice as wide.", "r²SCAN can choose the wrong magnetic order, or give one to a crystal that really has none."], "caution": "The crystal's structure or ground state is in some doubt; see the notes after the results.", "structure": {"cell": {"a": 6.034}, "sites": [["Ni", "4a", 0, 0, 0], ["Se", "8c", 0.3861, 0.3861, 0.3861]], "relaxed_in": "r²SCAN", "starting_structure": "a measured one from the Crystallography Open Database"}, "values": {"lines_allowed_by_symmetry": 5, "strongest_line_cm-1": null, "strongest_line_percent_of_area": null, "strongest_line_efficiency_1e-9_per_cm_per_sr": null, "total_efficiency_1e-9_per_cm_per_sr": null, "lines": [{"frequency_cm-1": 153, "symmetry": "Tg", "kinetic_energy_and_motion": "Se 100%"}, {"frequency_cm-1": 160, "symmetry": "Eg", "kinetic_energy_and_motion": "Se 100%"}, {"frequency_cm-1": 171, "symmetry": "Tg", "kinetic_energy_and_motion": "Se 100%"}, {"frequency_cm-1": 250, "symmetry": "Ag", "kinetic_energy_and_motion": "Se 100%; stretches Se–Se"}, {"frequency_cm-1": 265, "symmetry": "Tg", "kinetic_energy_and_motion": "Se 100%; stretches Se–Se"}], "optical_modes_by_where_symmetry_allows_them": {"Raman": "Ag + Eg + 3Tg", "infrared": "5Tu", "neither Raman nor infrared": "2Au + 2Eu"}}, "ground_state": {"method": "r²SCAN", "program": "dft", "energy_above_hull_meV_per_atom": 0, "magnetic_order": "antiferromagnetic"}, "notes_on_the_results": {"notes": ["The lines' areas aren't calculated. The DFT code gives a magnet's only in a GGA, and in PBEsol without a U this one has no gap, or almost none.", "A separate calculation of its harmonic spectrum, by frozen waves, found no imaginary mode at its own wavevectors.", "The remaining notes are on the crystal's structure and ground state.", "In its magnetic order, a distortion strains the crystal by up to 0.2% and shifts atoms by up to 0.02 Å, which is averaged out in the structure that is given."]}, "run_times": {"this_property": ["r²SCAN finite-difference Γ-point phonons with their ground state (24 atoms, 100 k-points, spin-polarised): 13 min on 16 vCPUs (AMD EPYC).", "PBEsol single point (24 atoms, 24 k-points, spin-polarised): 65 s on 4 vCPUs (Intel Xeon).", "Together these used 3.6 vCPU-hours."]}}